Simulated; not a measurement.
{"subject": "Diffusion of one In adatom on Si(100)-(2×1), with one H on each dimer atom", "series": ["Adatoms on Si(100)-(2×1), with one H on each dimer atom, in which the adatom changes"], "substrate": "The cell has H₂₄Si₅₆ and one adatom, in 10.87 × 10.87 Å at 90°, and is 25.8 Å high. The slab was cut from the bulk crystal, with 7 atomic layers and an H-capped back. The lowest 2 layers and their H are held. Its lattice constants are r²SCAN+rVV10's. This is the flat monohydride, whereas a wafer that was last cleaned in HF is rougher and richer in H. The clean slab was relaxed in each semilocal method, also from one random shake, which found nothing lower by over 0.02 eV.", "method": {"r²SCAN+rVV10": "Plane-wave PAW in the DFT code, with a cutoff of 510 eV (the middle of a smooth one), 2 × 2 k-points shifted off Γ, Gaussian smearing of 0.01 eV extrapolated to zero, and a dipole correction. Spin is collinear, with a free moment. Each site and saddle is converged to 0.03 eV/Å on DFT's own forces, and each saddle's DFT curvature along its path is negative or nearly zero, unless a doubt says otherwise. Forces had an SCF tolerance of 1e-6 eV an atom, which is looser than the default. Each energy had the default, and the program's search for lower electronic states.", "rev-vdW-DF2": "Converged in the same way in the same cell, with a cutoff of 510 eV. Its points began at r²SCAN+rVV10's, and it had no search of its own for other sites or paths.", "PBEsol": "Converged in the same way in the same cell, with a cutoff of 510 eV. Its points began at r²SCAN+rVV10's, and it had no search of its own for other sites or paths.", "HSE06+D3(BJ)": "Single points on r²SCAN+rVV10's structures, at 510 eV, with the search for lower electronic states. D3 has its published weights, under which its coefficients can jump along a path, so the barriers are HSE06's without it. Only each route's highest saddle was repeated.", "search": "The learned potential PET-MAD-S v1.6.0, corrected to this case's 30 r²SCAN+rVV10 points, proposed the structures. From 15 unlike places it found 2 sites and traced 2 paths between sites. Exchange with the surface's atoms isn't covered. Every energy here is DFT's, but which sites a saddle joins, and the stability of each point in other directions, rest on that corrected potential. Two uncorrected potentials also relaxed starts on and between the surface's caps. DFT tried 2 proposals of theirs, which gave no site under the lowest until then. Routes that stop at a minimum beneath the surface weren't sought.", "left_out": "The energies have no zero-point or thermal part, and no spin–orbit coupling. The cell is neutral, and the surface has no defects but those named."}, "known_errors": ["Against 87 measured barriers on flat faces, mostly of metals, r²SCAN+rVV10's median error is 26% (0.08 eV), more often too high than too low, which misses our mark of 20%. Between cases that share an adatom or a substrate and differ by over 0.1 eV, it has the right order in 169 of 186 pairs, with a mean error of 47% of the mean difference. The measurements have errors too, and those of different laboratories sometimes differ severalfold. Only 9 of them aren't on metals (Ge(001), Si(001), TiO2(110), graphene), and there the median error is 31% (0.09 eV), or 26% in PBEsol.", "Against 26 measured adsorption energies of metal atoms, nearly all on metals, r²SCAN+rVV10's median error is 26% (0.53 eV; always guessing the measured median gives 15%), and it binds too strongly in 21. That misses our mark of 10%.", "A harder search from other starts, begun on another potential, was made for 19 random cases of this sort (4 slower ones, on the less symmetric faces above all, had not ended, and may do worse). It changed 1 of 18 barriers by over 0.03 eV (+0.12 eV), and 3 more had a value in only one of the searches. Rearranged structures are only met by chance, and it met one over 0.1 eV below the usual search's lowest in 4 of those cases. In one its lowest site was 0.1 eV (3%) lower.", "Thicker or wider slabs of this sort weren't tried with an adatom."], "meanings": "An adsorption energy is from the clean slab and the free atom, and is negative where the atom binds. A barrier for hopping is the highest saddle on the lowest route that was found from the adatom's lowest site to a copy of it, less that site's energy. A structure counts as rearranged, and not as a site, if an atom of the slab has left its place, or if the adatom lies over 2 Å below where it would touch the slab from above (by covalent radii). Hydrogen isn't counted in that height, and at a site the hydrogens may have turned, and one may have left its atom, by up to 4.2 Å.", "doubts": ["Some of these results are doubtful; see the notes after them."], "energies_eV": {"barrier for hopping, in the easiest direction": {"r²SCAN+rVV10": 0.262, "rev-vdW-DF2": 0.289, "PBEsol": 0.262, "HSE06": 0.241}, "barrier for hopping, in any other direction": {"r²SCAN+rVV10": 0.338, "rev-vdW-DF2": 0.345, "PBEsol": 0.462, "HSE06": 0.268}, "adsorption energy": {"r²SCAN+rVV10": -1.093, "rev-vdW-DF2": -1.104, "PBEsol": -1.447, "HSE06+D3(BJ)": -1.281}, "adsorption energy in a structure with a surface bond to H opened": {"r²SCAN+rVV10": -0.525, "rev-vdW-DF2": -0.387, "PBEsol": -0.505}}, "agreement_between_methods": ["The barrier for hopping spans 0.048 eV among these 4 methods, or 18% of their mean size.", "The adsorption energy spans 0.354 eV among these 4 methods, or 29% of their mean size.", "The adsorption energy in a structure with a surface bond to H opened spans 0.138 eV among these 3 methods, or 29% of their mean size.", "In HSE06 the saddle that is given here for another direction is the lower one, so there it gives the easiest direction's barrier.", "They agree on the sign of each energy that more than one of them gives."], "rates_per_second": {"about": "At 25, 100, 250 and 400 °C, for crossing one copy of that saddle from the site that its barrier counts from, by transition-state theory with no tunnelling or recrossing. Every method takes r²SCAN+rVV10's prefactors, which treat the adatom alone, on a held slab, as a quantum harmonic oscillator. The prefactors haven't been checked against measurements, and an error of 0.1 eV in a barrier changes a rate 49-fold at 25 °C and 5.6-fold at 400 °C.", "hopping, in the easiest direction": {"prefactor": "6.9e11, 6.9e11, 6.9e11, 6.9e11 (from vibrations of 1.1, 1.3 and 1.8 THz at the site, and 1.4 and 2.7 THz across the saddle)", "r²SCAN+rVV10": "2.6e7, 2.0e8, 2.1e9, 7.5e9", "rev-vdW-DF2": "9.0e6, 8.6e7, 1.1e9, 4.7e9", "PBEsol": "2.6e7, 2.0e8, 2.1e9, 7.5e9", "HSE06": "5.8e7, 3.8e8, 3.3e9, 1.1e10", "fastest_over_slowest": "6.5, 4.4, 2.9, 2.3"}, "hopping, in any other direction": {"prefactor": "6.8e11, 6.8e11, 6.8e11, 6.8e11 (from vibrations of 1.1, 1.3 and 1.8 THz at the site, and 1.9 and 2.0 THz across the saddle)", "r²SCAN+rVV10": "1.3e6, 1.8e7, 3.8e8, 2.0e9", "rev-vdW-DF2": "1.0e6, 1.5e7, 3.2e8, 1.8e9", "PBEsol": "1.1e4, 3.9e5, 2.4e7, 2.4e8", "HSE06": "2.0e7, 1.6e8, 1.8e9, 6.7e9", "fastest_over_slowest": "1.9e3, 4.2e2, 74, 28"}}, "routes_in_r²SCAN+rVV10": {"barrier for hopping, in the easiest direction": "The route runs along the dimer rows. On the corrected potential the route has 1 move, of 3.8 Å, and advances by (-2.7, -2.7) Å.", "barrier for hopping, in any other direction": "The route runs across the dimer rows. On the corrected potential the route has 2 moves, of 4.0 and 4.0 Å, and advances by (5.4, -5.4) Å."}, "sites_and_saddles_in_r²SCAN+rVV10": {"lowest site": {"nearest_neighbours_A": "2 H at 2.88, 2 H at 2.89, 1 Si at 3.06, 1 Si at 3.07, 2 Si at 3.49, 2 Si at 3.50, 1 Si at 3.60", "height_over_the_clean_slab's_outermost_atom_A": -0.31, "most_displaced_atom_of_the_slab": "Si, by 0.07 Å", "adatom's_Bader_charge_e": 0.59, "adatom's_Hirshfeld_moment_muB": 0.0, "atoms_around_the_adatom_A": "In 0.00 0.00 0.00; H 2.86 -0.12 0.27; H 0.12 -2.86 0.27; H -0.13 2.87 0.27; H -2.87 0.13 0.27; Si 1.42 -1.42 -2.31; Si -1.43 1.43 -2.31; Si 3.26 -0.50 -1.13; Si 0.50 -3.26 -1.14; Si -0.51 3.27 -1.13; Si -3.27 0.51 -1.13; Si 0.00 0.00 -3.60"}, "saddle of the hop in the easiest direction": {"energy_over_the_lowest_site_eV": 0.262, "nearest_neighbours_A": "1 H at 2.58, 1 H at 2.59, 2 Si at 2.96, 1 Si at 3.33, 3 Si at 3.34", "height_over_the_clean_slab's_outermost_atom_A": -0.7, "most_displaced_atom_of_the_slab": "H, by 0.37 Å", "adatom's_Bader_charge_e": 0.41, "adatom's_Hirshfeld_moment_muB": 0.27, "cell's_moment_muB": 1.0, "highest_filled_and_lowest_empty_level_at_the_sampled_k_points_from_the_vacuum_eV": {"r²SCAN+rVV10": [-3.58, -3.4], "HSE06+D3(BJ)": [-3.5, -3.2]}, "adatom's_rough_share_of_the_motion_along_the_path": 0.94, "atoms_around_the_adatom_A": "In 0.00 0.00 0.00; H -1.75 1.74 0.75; H 1.75 -1.76 0.75; Si -2.04 2.03 -0.70; Si 2.03 -2.04 -0.70; Si -0.09 2.77 -1.84; Si 2.78 -0.10 -1.84; Si -2.78 0.08 -1.84; Si 0.09 -2.79 -1.84; Si 1.34 1.33 -3.14; Si -1.34 -1.35 -3.14"}, "saddle of the hop in another direction": {"energy_over_the_lowest_site_eV": 0.338, "nearest_neighbours_A": "1 H at 2.40, 1 H at 2.41, 2 Si at 3.11, 1 Si at 3.32", "height_over_the_clean_slab's_outermost_atom_A": 0.81, "most_displaced_atom_of_the_slab": "H, by 0.32 Å", "adatom's_Bader_charge_e": 0.35, "adatom's_Hirshfeld_moment_muB": 0.38, "cell's_moment_muB": 1.0, "highest_filled_and_lowest_empty_level_at_the_sampled_k_points_from_the_vacuum_eV": {"r²SCAN+rVV10": [-3.55, -3.35], "HSE06+D3(BJ)": [-3.49, -3.16]}, "adatom's_rough_share_of_the_motion_along_the_path": 0.93, "atoms_around_the_adatom_A": "In 0.00 0.00 0.00; H 1.73 1.42 -0.88; H -1.43 -1.73 -0.88; Si 1.97 0.84 -2.25; Si -0.84 -1.98 -2.25; Si 0.06 -0.07 -3.32"}, "other site 1": {"energy_over_the_lowest_site_eV": 0.134, "nearest_neighbours_A": "4 H at 2.73, 4 Si at 3.18", "height_over_the_clean_slab's_outermost_atom_A": 0.74, "most_displaced_atom_of_the_slab": "Si, by 0.08 Å", "adatom's_Bader_charge_e": 0.53, "adatom's_Hirshfeld_moment_muB": 0.0, "atoms_around_the_adatom_A": "In 0.00 0.00 0.00; H 2.61 0.17 -0.79; H 0.16 2.61 -0.79; H -2.61 -0.17 -0.79; H -0.17 -2.61 -0.79; Si 0.52 2.22 -2.21; Si 2.22 0.52 -2.21; Si -0.53 -2.22 -2.21; Si -2.22 -0.53 -2.21; Si 1.28 -1.28 -3.37; Si -1.29 1.28 -3.37"}, "structure with a surface bond to H opened": {"found": "Apart from the search, by a relaxation that began with the atom inside such a bond. Here one Si–H bond has gone from 1.49 to 3.82 Å, with that H 1.77 Å from the adatom. Any other method relaxed this structure. The adatom then moved by 1.0 Å in rev-vdW-DF2, so the methods' structures may differ.", "nearest_neighbours_A": "1 H at 1.77, 1 Si at 2.62", "height_over_the_clean_slab's_outermost_atom_A": 1.12, "most_displaced_atom_of_the_slab": "H, by 2.55 Å, with its neighbours 1 In at 1.77 Å", "adatom's_Hirshfeld_moment_muB": 0.62, "atoms_around_the_adatom_A": "In 0.00 0.00 0.00; H 1.12 0.96 0.96; Si 0.56 -0.53 -2.50; H 2.65 -2.63 -1.13; H -2.52 -2.88 -1.12; H 2.91 2.56 -1.12; Si 2.27 -2.24 -2.52; H -2.77 2.80 -1.13"}}, "clean_surface": {"band_edges_on_a_Γ_centred_2x2_mesh_from_the_vacuum_eV": {"r²SCAN+rVV10": [-5.19, -3.77], "HSE06+D3(BJ)": [-5.43, -3.59]}, "the_same_at_the_k_points_of_the_adatom's_runs,_which_can_miss_the_edges": {"r²SCAN+rVV10": [-5.24, -3.56], "HSE06+D3(BJ)": [-5.49, -3.37]}}, "free_atom": {"moment_muB": {"r²SCAN+rVV10": 1.0, "rev-vdW-DF2": 1.0, "PBEsol": 1.0, "HSE06+D3(BJ)": 1.0}}, "notes_on_the_results": {"doubts": ["The search's lowest site opens no bond of the surface's caps. A separate start, with the atom inside one of the surface's bonds to H, ended with one Si–H bond open, 0.57 eV higher in r²SCAN+rVV10. That is only a local minimum, and other such structures, which can be far lower, weren't sought.", "In r²SCAN+rVV10 the lowest site and other site 1 have partly filled or nearly touching levels, so the energy and moment there may depend on the cell and the k-mesh, and no polaron was sought.", "For the lowest site, saddle of the hop in the easiest direction and saddle of the hop in another direction, the program warned in HSE06+D3(BJ) that D3's coefficients switch near this geometry, which affects the adsorption energy.", "In HSE06+D3(BJ) the lowest site has partly filled or nearly touching levels, so the energy and moment there may depend on the cell and the k-mesh, and no polaron was sought."]}, "run_times": ["r²SCAN+rVV10 relaxation of a clean slab (80 atoms): 49 s on 16 vCPUs (AMD EPYC).", "search for sites and paths on the learned potential PET-MAD-S v1.6.0 (81 atoms): 129 s on 8 vCPUs (AMD EPYC).", "r²SCAN+rVV10 single points that steer the search in the DFT code, 9 runs (81 atoms): 36 to 176 s each on 16 vCPUs (AMD EPYC, AMD EPYC 9755, Intel Xeon, Intel Xeon 6975P-C, Intel Xeon Platinum 8488C).", "search for sites and paths on the learned potential PET-MAD-S v1.6.0, corrected to the DFT points so far, 4 runs (81 atoms): 85 to 417 s each on 8 vCPUs (AMD EPYC, Intel Xeon).", "r²SCAN+rVV10 points that settle a minimum, and its search for lower states, in the DFT code, 4 runs (81 atoms): 159 to 404 s each on 16 vCPUs (AMD EPYC, Intel Xeon).", "r²SCAN+rVV10 points that settle a saddle, and its search for lower states, in the DFT code, 2 runs (81 atoms): 209 to 374 s each on 16 vCPUs (Intel Xeon).", "search for sites between the caps, on the learned potential PET-MAD-S v1.6.0 (81 atoms): 72 s on 16 vCPUs (AMD EPYC).", "search for sites between the caps, on the learned potential PET-OMat-S v1.0.0 (81 atoms): 57 s on 16 vCPUs (AMD EPYC).", "r²SCAN+rVV10 single point of a clean slab, with the search for lower states, in the DFT code (80 atoms): 44 s on 16 vCPUs (AMD EPYC).", "r²SCAN+rVV10 states of a free atom in the DFT code (1 atoms): 201 s on 8 vCPUs (AMD EPYC).", "r²SCAN+rVV10 single point of a clean slab, for its band edges, in the DFT code (80 atoms): 6 s on one H200.", "r²SCAN+rVV10 points that settle a minimum, and its search for lower states, in the DFT code (81 atoms): 58 s on one H100.", "rev-vdW-DF2 relaxation of a clean slab, 2 runs (80 atoms): 25 to 51 s each on 16 vCPUs (AMD EPYC).", "rev-vdW-DF2 points that settle a minimum, and its search for lower states, in the DFT code (81 atoms): 44 s on one H100.", "PBEsol relaxation of a clean slab, 2 runs (80 atoms): 16 to 35 s each on 16 vCPUs (AMD EPYC).", "PBEsol points that settle a minimum, and its search for lower states, in the DFT code (81 atoms): 27 s on one H100.", "r²SCAN+rVV10 single points for the adatom's vibrations in the DFT code, 3 runs (81 atoms): 103 to 293 s each on 16 vCPUs (AMD EPYC, AMD EPYC 9755, Intel Xeon).", "rev-vdW-DF2 single point of a clean slab, with the search for lower states, in the DFT code (80 atoms): 38 s on 16 vCPUs (AMD EPYC).", "rev-vdW-DF2 states of a free atom in the DFT code (1 atoms): 142 s on 8 vCPUs (AMD EPYC).", "rev-vdW-DF2 points that settle a minimum, and its search for lower states, in the DFT code, 2 runs (81 atoms): 151 to 521 s each on 16 vCPUs (AMD EPYC, Intel Xeon).", "rev-vdW-DF2 points that settle a saddle, and its search for lower states, in the DFT code, 2 runs (81 atoms): 117 s each on 16 vCPUs (AMD EPYC).", "PBEsol single point of a clean slab, with the search for lower states, in the DFT code (80 atoms): 31 s on 16 vCPUs (AMD EPYC).", "PBEsol states of a free atom in the DFT code (1 atoms): 118 s on 8 vCPUs (AMD EPYC).", "PBEsol points that settle a minimum, and its search for lower states, in the DFT code, 2 runs (81 atoms): 112 to 119 s each on 16 vCPUs (AMD EPYC, Intel Xeon).", "PBEsol points that settle a saddle, and its search for lower states, in the DFT code, 2 runs (81 atoms): 135 to 238 s each on 16 vCPUs (AMD EPYC, Intel Xeon).", "HSE06+D3(BJ) single point of a clean slab, with the search for lower states, in the DFT code (80 atoms): 23 s on one H200.", "HSE06+D3(BJ) states of a free atom in the DFT code (1 atoms): 234 s on 8 vCPUs (AMD EPYC).", "HSE06+D3(BJ) single point of a clean slab, for its band edges, in the DFT code (80 atoms): 9 s on one H200.", "HSE06+D3(BJ) single points, with the search for lower states, in the DFT code (81 atoms): 52 s on one H100."]}